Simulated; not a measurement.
{"formula": "MgRh3B", "space_group": "Imm2", "property": "relaxed structure and formation energy", "method": {"name": "r²SCAN", "program": "dft", "known_error": "On alloys and other crystals with few anions or none in our tests, it missed measured formation enthalpies by 0.05 eV per atom and volumes by 1.5% on average. Its competing phases and elements may have used any of our builds. Put on one zero, their energies agreed within 0.13 meV per atom in nine of ten, but about one magnetic run in fifty ended in another state."}, "notes": ["A learned potential took the relaxation's first steps, and DFT finished it. No distortion of lower symmetry was looked for, except any that an order of spins or orbitals brings, so the crystal may be unstable against one.", "The hull is built from a list of measured and predicted phases of these elements, in the same method. Most of those were relaxed by a learned potential and then loosely by DFT, which in a few left the potential's cell as it was.", "In our tests the cohesive energies of 22 transition metals missed by 0.4 eV per atom on average, and a compound carries its elements' errors in proportion.", "The states at the Fermi level are averaged over about 0.1 eV.", "A label such as Rh1 counts that element's sites, in the structure's order.", "The formation energy is relative to hcp Mg, fcc Rh and α-rhombohedral B.", "Our list of phases has no other structure of this formula, so none was compared."], "caution": "Some of these results are doubtful; see the notes after them.", "values": {"formation_energy_eV_per_atom": -0.39, "energy_above_hull_meV_per_atom": 72, "cohesive_energy_eV_per_atom": 5.23, "band_gap_eV": 0.0, "states_at_fermi_level_per_eV_per_atom": 0.76, "unenhanced_sommerfeld_coefficient_mJ_per_K2_per_mol_of_atoms": 1.8, "density_g_per_cm3": 8.66, "volume_Å3_per_atom": 13.18, "magnetic_order": "ferromagnetic", "kind_of_order_is_decided_in_this_method": true, "net_moment_μB_per_formula_unit": 0.46, "dimensions_of_bonding": 3, "is_polar": true, "nearest_neighbours_Å": {"Rh–B": 2.11, "Mg–Rh": 2.73}, "neighbours": {"Mg": "10 Rh (2 at 2.73, 4 at 2.75 and 4 at 3.08 Å), 2 Mg at 2.81 Å and 2 B at 3.00 Å [2 more B at 3.34 Å]", "Rh1": "2 B at 2.18 Å (80° apart), 8 Rh (4 at 2.74, 2 at 2.75 and 2 at 2.81 Å) and 4 Mg at 3.08 Å", "Rh2": "2 B at 2.11 Å (84° apart), 7 Rh at 2.62 to 2.82 Å and 3 Mg (1 at 2.73 and 2 at 2.75 Å)", "B": "6 Rh (4 at 2.11 and 2 at 2.18 Å) and 2 Mg at 3.00 Å [BRh₆ trigonal prism]"}, "lowest_mixture_of_other_formulas": [{"formula": "Mg2Rh5B3", "space_group": "P4/mbm", "share_of_atoms": 0.4, "formation_energy_eV_per_atom": -0.557, "structure_is_by_analogy": true}, {"formula": "Mg3Rh5B2", "space_group": "P4/mbm", "share_of_atoms": 0.4, "formation_energy_eV_per_atom": -0.598, "structure_is_from": "the Materials Project"}, {"formula": "Rh", "share_of_atoms": 0.2}], "energy_above_that_mixture_meV_per_atom": 72}, "structure": {"cell": {"a": 2.815, "b": 5.434, "c": 8.617}, "sites": [["Mg", "2a", 0, 0, 0], ["Rh", "2a", 0, 0, 0.4548], ["Rh", "4d", 0, 0.2592, 0.7285], ["B", "2b", 0, 0.5, 0.1487]], "relaxed_in": "r²SCAN", "before_relaxation": {"source": "a calculated one from the Alexandria database", "space_group": "Imm2", "cell": {"a": 2.835, "b": 5.493, "c": 8.691}, "sites": [["Mg", "2a", 0, 0, 0], ["Rh", "2a", 0, 0, 0.4564], ["Rh", "4d", 0, 0.2593, 0.7296], ["B", "2b", 0, 0.5, 0.1506]]}}, "notes_on_the_results": {"notes": ["DFT often gives a metal weak moments that the real one lacks, so this one's may not be real."]}, "run_times": {"relaxation_and_ground_state": ["The learned potential PET-MAD, first guess at the structure, which DFT may not use (5 atoms): 12 s on 4 vCPUs (AMD EPYC).", "r²SCAN single point, 7 runs: from 9 s (5 atoms, 135 k-points, spin-polarised) to 54 s (5 atoms, 1,296 k-points, spin-polarised) on 4 vCPUs (Intel Xeon), summing to 3.0 min.", "r²SCAN single point, 3 runs (10 atoms, 320 k-points, spin-polarised, light settings): 13 to 15 s each on 16 vCPUs (Intel Xeon), summing to 41 s.", "r²SCAN relaxation, 3 runs (5 atoms): from 11 s (1,296 k-points, 5 steps) to 21 s (540 k-points, spin-polarised, 6 steps) on 16 vCPUs (Intel Xeon), summing to 51 s.", "r²SCAN single point with band energies (5 atoms, 1,296 k-points, bands at 485 k-points, spin-polarised): 35 s on 16 vCPUs (Intel Xeon).", "Together these used 47 vCPU-minutes."]}}